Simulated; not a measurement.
{"formula": "Zr5Ga6", "space_group": "Cmmm", "property": "electric field gradients and quadrupole couplings", "method": {"name": "r²SCAN", "program": "dft", "known_error": "In our tests on 74 crystals, 83 quadrupole couplings of various elements lay typically 10% from the measured ones, and within 25% four times in five, though small ones can be far off."}, "notes": ["The gradients are for atoms at rest. Vzz is the tensor's principal value of largest size. A coupling is the size of eQVzz/h, for the isotope's tabulated quadrupole moment Q (Stone, IAEA, INDC(NDS)-0833, 2021). A site's number counts its element's sites in the structure's order."], "caution": "Some of these results are doubtful; see the notes after them.", "structure": {"cell": {"a": 3.87, "b": 27.686, "c": 3.876}, "sites": [["Zr", "2a", 0, 0, 0], ["Zr", "4i", 0, 0.3812, 0], ["Zr", "4j", 0, 0.1964, 0.5], ["Ga", "4i", 0, 0.2794, 0], ["Ga", "4j", 0, 0.0952, 0.5], ["Ga", "4j", 0, 0.4578, 0.5]], "relaxed_in": "r²SCAN", "starting_structure": "a calculated one from the Alexandria database"}, "values": {"sites": {"Zr1": {"Vzz_1e21_V_per_m2": 1.65, "asymmetry": 0.25, "isotope": "91Zr", "quadrupole_coupling_size_MHz": 7.04, "highest_NQR_line_MHz": 2.09}, "Zr2": {"Vzz_1e21_V_per_m2": 0.78, "asymmetry": 0.91, "isotope": "91Zr", "quadrupole_coupling_size_MHz": 3.32, "highest_NQR_line_MHz": 0.892}, "Zr3": {"Vzz_1e21_V_per_m2": -1.11, "asymmetry": 0.12, "isotope": "91Zr", "quadrupole_coupling_size_MHz": 4.74, "highest_NQR_line_MHz": 1.42}, "Ga1": {"Vzz_1e21_V_per_m2": 2.27, "asymmetry": 0.79, "Vzz_axis": "along a", "isotope": "69Ga", "quadrupole_coupling_size_MHz": 9.38, "highest_NQR_line_MHz": 5.15}, "Ga2": {"Vzz_1e21_V_per_m2": 2.02, "asymmetry": 0.2, "Vzz_axis": "along b", "isotope": "69Ga", "quadrupole_coupling_size_MHz": 8.37, "highest_NQR_line_MHz": 4.21}, "Ga3": {"Vzz_1e21_V_per_m2": 1.5, "asymmetry": 0.52, "Vzz_axis": "along a", "isotope": "69Ga", "quadrupole_coupling_size_MHz": 6.22, "highest_NQR_line_MHz": 3.25}}}, "ground_state": {"method": "r²SCAN", "program": "dft", "energy_above_hull_meV_per_atom": 22, "magnetic_order": "none"}, "notes_on_the_results": {"notes": ["By Löwdin's projections, Ga1's p orbital along the axis of Vzz holds 0.79 electrons, and the two across it 0.89 each on average; Ga2's p orbital along the axis of Vzz holds 0.85 electrons, and the two across it 0.84 each on average; Ga3's p orbital along the axis of Vzz holds 0.79 electrons, and the two across it 0.85 each on average. These counts move charge from anions to cations, so they compare only between sites with like neighbours, and to about 0.03 electron. In our tests an imbalance of under 0.2 electron followed the gradient poorly.", "At Zr1, Zr2 and Zr3, a coarser mesh of k-points may change the gradient by up to a quarter, or by 0.04 × 10²¹ V/m² where it is small.", "Where the asymmetry is near 1, Vzz's sign and axis say little."]}, "run_times": {"this_property": ["r²SCAN single point with electric field gradients, 2 runs (11 atoms): 11 s (585 k-points) and 18 s (1,040 k-points) on 16 vCPUs (AMD EPYC).", "r²SCAN single point (11 atoms, 585 k-points): 15 s on 16 vCPUs (AMD EPYC).", "Together these used 12 vCPU-minutes."]}}